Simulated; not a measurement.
{"formula": "Mg2Cu3Au4", "space_group": "C2/m", "property": "Mössbauer parameters", "of": {"nucleus": "197Au"}, "method": {"name": "r²SCAN", "program": "our DFT code", "known_error": "Those of linear gold(I) were 11 to 38% too small, and those of square-planar gold(III) up to 1.9 mm/s off, most of all where the measured one is near zero."}, "notes": ["Spin–orbit coupling is left out, which can move the gradients at and beside Au. In our tests it moved some heavy elements' by next to nothing, and Bi's in Bi₂Se₃ by over half.", "The line was fitted to shifts from −1.47 to +2.45 mm/s, so one outside that range may be further off."], "structure": {"cell": {"a": 8.622, "b": 4.045, "c": 8.298, "beta": 107.05}, "sites": [["Mg", "4i", 0.3176, 0, 0.7702], ["Cu", "2a", 0, 0, 0], ["Cu", "4i", 0.3466, 0, 0.4497], ["Au", "4i", 0.0237, 0, 0.3384], ["Au", "4i", 0.3408, 0, 0.112]], "relaxed_in": "r²SCAN", "starting_structure": "a calculated one from the Alexandria database"}, "values": {"sites": {"Au1": {"isomer_shift_mm_per_s": null, "quadrupole_splitting_mm_per_s": -0.68, "Vzz_1e21_V_per_m2": -5.95, "asymmetry": 0.7, "Vzz_axis": "at 58° to its shortest bond (to Cu)"}, "Au2": {"isomer_shift_mm_per_s": null, "quadrupole_splitting_mm_per_s": 1.1, "Vzz_1e21_V_per_m2": 10.4, "asymmetry": 0.08, "Vzz_axis": "at 47° to its shortest bond (to Cu)"}}}, "ground_state": {"method": "r²SCAN", "program": "our DFT code", "energy_above_hull_meV_per_atom": 39, "magnetic_order": "none"}, "repeats": [{"of": "a Mössbauer calculation", "report": ["Where the record gives no value, any figure that this repeat has for it isn't a value either.", "Mössbauer parameters of ¹⁹⁷Au, by VASP in r²SCAN, for the crystal at rest and without moments. Every atom is held where it was in our DFT code's calculation of the quadrupole splitting.", "Au1: quadrupole splitting −0.68 mm/s, from Vzz = −5.85 at 57° to its shortest bond (to Cu) and η = 0.74.", "Au2: quadrupole splitting +1.12 mm/s, from Vzz = +10.6 at 47° to its shortest bond (to Cu) and η = 0.09.", "The isomer shift isn't repeated, since VASP gives no density at a nucleus.", "Vzz is in 10²¹ V/m², and the splitting is for Q = +547 mb.", "Spin–orbit coupling is left out, which can move the gradients at and beside Au.", "The number of sites follows from the structure, which the repeat holds, so it isn't checked.", "In our repeats of about 150 crystals, VASP's gradients of over 10²¹ V/m² at Os to Hg differed in size from those of our DFT code by a median 19%, and were the larger four times in five."]}], "notes_on_the_results": {"notes": ["The parameters are for atoms at rest. Velocities are for the γ ray of 77.3 keV. The splitting has the sign of eQVzz, for the ground level's tabulated quadrupole moment Q of +547 mb (Stone, IAEA, INDC(NDS)-0833, 2021). A site's number counts its element's sites in the structure's order.", "At Au1 the isomer shift comes out as +2.64 mm/s.", "At Au2 the isomer shift comes out as +2.63 mm/s.", "By Löwdin's projections in our DFT code, Au1's d orbitals hold 9.78 electrons, and dxy + dx²−y² − (dxz + dyz)/2 − dz² is +0.01, with z along the axis of Vzz; Au2's d orbitals hold 9.79 electrons, and dxy + dx²−y² − (dxz + dyz)/2 − dz² is −0.02, with z along the axis of Vzz. These counts move charge from anions to cations, so they compare only between sites with like neighbours, and to about 0.03 electron. A positive imbalance makes Vzz more positive, but uneven p orbitals, which aren't counted, often outweigh it.", "The isomer shift is against a source in Pt, from the density at the nucleus by a straight line that is fitted to the measured shifts of 12 sites. It misses those by nearly a fifth of their range, so the shift isn't given as a value."]}, "run_times": {"this_property": ["Our DFT code, r²SCAN single point with electric field gradients (9 atoms, 2,800 k-points): 71 s on 16 vCPUs (Intel Xeon).", "Our DFT code, r²SCAN single point with electric field gradients on a coarser k-mesh as a check (9 atoms, 1,512 k-points): 2.9 min on 4 vCPUs (Intel Xeon).", "Our DFT code, r²SCAN single point (9 atoms, 675 k-points): 17 s on 16 vCPUs (AMD EPYC).", "Together these used 35 vCPU-minutes."]}}